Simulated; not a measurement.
{"formula": "NaNbO3", "space_group": "Cmcm", "property": "orbital make-up of the electronic states", "method": {"name": "r²SCAN, with Löwdin's projections of the states", "program": "our DFT code", "known_error": "In our tests on 61 crystals, our DFT code and VASP agreed within 0.05 eV on a centre and 1 point on a share nine times in ten, but another choice of orbitals often changes a share by 10 to 60% of itself, and typically moves a centre by 0.1 eV, or by 0.3 for an early metal's d and 0.7 for a metal's p."}, "notes": ["Our DFT code projects the states on free atoms' orbitals, made orthogonal by Löwdin's method, and our own script averages over energy, so counts and shares are approximate.", "A shell's centre is the mean energy of the middle 80% of its filled states, over all its element's atoms, and its marks are the means around their 10% and 90% points. Its count includes its share of the bonds, so a formally empty shell has one too.", "What a shell has below the lowest energy that is counted, as in the 2s bands of N, O and F, is left out, so its count can be short.", "Energies are from the valence-band top, and states are counted down to −12 eV. A shell may have gaps between its marks, so its centre is a mean and needn't be a level. Weight in a distant band can pull a mark far out, and the centre too.", "The shares of the highest filled and the lowest empty state are means over any states that are degenerate with them. Those within 0.3 eV can differ, since a flatter band nearby can outweigh that state.", "The rest of the states lies in shells that aren't named, such as most elements' outer s, or in no orbital, as between the atoms. Most metals' empty p shells aren't projected on, so their neighbours' counts and shares take in part of that weight.", "The remaining notes are on the crystal's structure and ground state.", "A real form can lie above another if it is made at high pressure or temperature. DFT can also misrank two forms, as r²SCAN puts rutile above anatase, and hcp Co above bcc.", "The gap in r²SCAN is typically 20 to 30% too narrow, by our tests."], "values": {"filled_shells": {"Nb 4d": {"electrons_per_atom": 2.5, "centre_eV": -3.75, "lower_mark_eV": -5.2, "upper_mark_eV": -2.0}, "O 2p": {"electrons_per_atom": 4.9, "centre_eV": -2.25, "lower_mark_eV": -4.5, "upper_mark_eV": -0.6}}, "shares_within_0.3_eV_of_the_valence_band_top_percent": {"O 2p": 99, "the rest": 1}, "shares_within_0.3_eV_of_the_conduction_band_bottom_percent": {"Nb 4d": 95, "O 2p": 4, "the rest": 1}, "shares_of_the_highest_filled_state_percent": {"O 2p": 99, "the rest": 1}, "shares_of_the_lowest_empty_state_percent": {"Nb 4d": 97, "O 2p": 2}}, "structure": {"cell": {"a": 7.72, "b": 7.809, "c": 7.819}, "sites": [["Na", "4c", 0, 0.0037, 0.25], ["Na", "4c", 0, 0.5119, 0.25], ["Nb", "8d", 0.25, 0.25, 0], ["O", "8e", 0.2055, 0, 0], ["O", "8f", 0, 0.2924, 0.0405], ["O", "8g", 0.2085, 0.7433, 0.25]], "relaxed_in": "r²SCAN", "starting_structure": "a calculated one from the Materials Project"}, "ground_state": {"method": "r²SCAN", "program": "our DFT code", "energy_above_hull_meV_per_atom": 9, "magnetic_order": "none"}, "notes_on_the_results": {"notes": ["The remaining notes are on the crystal's structure and ground state.", "The crystal lies 9 meV per atom above another structure of this formula, a measured one (COD 9013407) in space group R3c."]}, "run_times": {"this_property": ["Our DFT code, r²SCAN single point with density of states (20 atoms, 100 k-points, 700-point k-mesh for the density of states): 24 s on 16 vCPUs (Intel Xeon)."]}}